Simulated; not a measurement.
{"formula": "LaInTeO6", "space_group": "P-31c", "property": "lattice thermal conductivity", "of": {"temperature_K": 600}, "method": {"name": "the phonons' Boltzmann equation with three-phonon, four-phonon and isotope scattering, and wave-like tunnelling between branches, on forces from r²SCAN", "program": "The DFT code, phono3py 4.13 and FourPhonon 1.3, with our own scripts for the force constants", "known_error": "In our test of r²SCAN near 300 K on 44 crystals that are bonded in three dimensions, it lay typically 13% above single crystals' measured values and 50% above polycrystals', and one in ten was off by a factor of 2."}, "notes": ["The crystal is taken as perfectly ordered, and any mixing of its elements on one kind of site, as in a solid solution, would usually lower the conductivity, and greatly if their masses differ widely.", "The conductivity is a mean over directions, for the perfect lattice as it is at 0 K, whether or not that survives to this temperature.", "The force constants were fitted to the forces in 78 randomly displaced supercells, with Born charges found by perturbation theory with r²SCAN.", "The strongest bonds set the cubic forces' share, which says little of a loosely held atom.", "The carriers' medians are weighted by the heat that each mode carries, and that of the free path needn't be the product of the other two. These medians follow whichever modes still carry the heat, so more scattering can raise them.", "Branches are counted from the lowest at each wavevector.", "The phonons' mesh has 405 wavevectors, and a listed mode's share of the heat is that of all its equivalent wavevectors together. The modes nearest Γ also stand for the longer waves that the mesh misses, so their shares, and those of the lowest frequencies, depend on the mesh.", "Tunnelling between branches is in the conductivity, and is left out of the shares of the heat and of the medians.", "Wavevectors q are in the reciprocal axes of the conventional cell.", "The values leave out spin–orbit coupling.", "The remaining notes are on the crystal's structure and ground state.", "The gap in r²SCAN is typically 20 to 30% too narrow, by our tests."], "caution": "Some of these results are doubtful; see the notes after them.", "values": {"conductivity_W_per_m_K": 3.0, "conductivity_by_axis_W_per_m_K": {"a": 3.2, "b": 3.2, "c": 2.5}, "isotopically_pure_conductivity_W_per_m_K": 3.0, "conductivity_in_100_nm_grains_W_per_m_K": 2.4, "conductivity_by_axis_within_one_100_nm_grain_W_per_m_K": {"a": 2.6, "b": 2.6, "c": 2.1}, "frequency_below_which_heat_is_carried_in_100_nm_grains_cm-1": {"50%": 62, "90%": 245}, "percent_of_heat_by_the_lowest_three_branches_in_100_nm_grains": 58, "lattice_thermal_diffusivity_mm2_per_s": 1.1, "isochoric_heat_capacity_MJ_per_m3_K": 2.66, "heat_carriers": {"median_free_path_nm": 15, "median_speed_km_per_s": 2.7, "median_lifetime_ps": 4.6, "percent_of_heat_capacity_that_carries_half_the_heat": 1.1}, "frequency_below_which_heat_is_carried_cm-1": {"50%": 57, "90%": 183}, "percent_of_heat_by_frequency_cm-1": {"0 to 50": 42, "50 to 100": 40, "100 to 150": 6, "150 to 200": 4, "200 to 250": 1, "250 to 300": 2, "300 to 350": 1, "over 350": 5}, "percent_of_heat_by_branch": {"1": 23, "2": 21, "3": 22, "4": 6, "5": 7, "6": 3, "7 to 54": 18}, "modes_that_carry_the_most_heat": [{"branch": 3, "at": "q = (1/9, 0, 0)", "equivalent_wavevectors": 6, "frequency_cm-1": 49, "speed_km_per_s": 6.0, "lifetime_ps": 13, "percent_of_heat": 8.4}, {"branch": 1, "at": "q = (1/9, 0, 1/5)", "equivalent_wavevectors": 12, "frequency_cm-1": 28, "speed_km_per_s": 2.7, "lifetime_ps": 29, "percent_of_heat": 6.2}, {"branch": 3, "at": "q = (1/9, 0, 1/5)", "equivalent_wavevectors": 12, "frequency_cm-1": 58, "speed_km_per_s": 5.5, "lifetime_ps": 5.7, "percent_of_heat": 4.8}, {"branch": 2, "at": "q = (1/9, 0, 1/5)", "equivalent_wavevectors": 12, "frequency_cm-1": 30, "speed_km_per_s": 3.4, "lifetime_ps": 14, "percent_of_heat": 4.5}, {"branch": 2, "at": "q = (1/9, 0, 0)", "equivalent_wavevectors": 6, "frequency_cm-1": 28, "speed_km_per_s": 3.5, "lifetime_ps": 15, "percent_of_heat": 3.1}, {"branch": 3, "at": "q = (0, 0, 1/5)", "equivalent_wavevectors": 2, "frequency_cm-1": 32, "speed_km_per_s": 4.7, "lifetime_ps": 21, "percent_of_heat": 2.4}, {"branch": 1, "at": "q = (1/9, 0, 0)", "equivalent_wavevectors": 6, "frequency_cm-1": 20, "speed_km_per_s": 2.3, "lifetime_ps": 25, "percent_of_heat": 2.4}, {"branch": 2, "at": "q = (1/9, 0, 2/5)", "equivalent_wavevectors": 12, "frequency_cm-1": 47, "speed_km_per_s": 3.3, "lifetime_ps": 6.9, "percent_of_heat": 1.7}], "heat_capacity_weighted_anharmonic_linewidth_percent_of_frequency": 3.0, "cubic_forces_at_classical_thermal_displacements_percent_of_harmonic": 19, "four_phonon_percent_of_heat_carrying_phonons_scattering": 8, "tunnelling_percent_of_conductivity": 13}, "structure": {"cell": {"a": 5.41, "c": 10.24}, "sites": [["La", "2b", 0, 0, 0], ["In", "2c", "1/3", "2/3", 0.25], ["Te", "2d", "2/3", "1/3", 0.25], ["O", "12i", 0.0322, 0.381, 0.6424]], "relaxed_in": "r²SCAN", "starting_structure": "a calculated one from the Alexandria database"}, "ground_state": {"method": "r²SCAN", "program": "dft", "energy_above_hull_meV_per_atom": 11, "magnetic_order": "none"}, "notes_on_the_results": {"notes": ["The conductivity would be 7% higher without four-phonon scattering, and unchanged in the relaxation-time approximation.", "Our own correction for the longest sound waves, which phono3py's mesh samples poorly, gives 12% of the conductivity.", "The grains' walls are taken to scatter every phonon. The conductivity in grains includes 0.40 W/(m K) of tunnelling, which was calculated again with the walls' scattering added to the modes' widths. The values by axis within one grain include tunnelling.", "Tunnelling isn't calculated again for the mean values without four-phonon scattering and with one isotope of each element, but is held at 0.40 W/(m K).", "By the fitted force constants, the lowest optical mode at Γ is 82 cm⁻¹, moving the atoms mostly perpendicular to c, with 38% of its kinetic energy on In, 35% on Te and 27% on O; and the lowest mode of the waves that double the cell, at M, is 25 cm⁻¹, with 50% of its kinetic energy on La, 28% on In and 12% on O. Under 40 cm⁻¹ the fit can be off by tens of cm⁻¹, and can hide a weak instability. A mode can be low because its atoms are heavy, so these shares needn't show which atom is held most loosely.", "A separate calculation of its harmonic spectrum, by frozen waves, found no imaginary mode at its own wavevectors."]}, "run_times": {"this_property": ["Drawing of randomly displaced supercells: 2 s on 4 vCPUs (Intel Xeon).", "r²SCAN single point, 76 runs: from 7 s (54 atoms, 2×2×2 k-mesh) to 33 s (72 atoms, 6 k-points) on 16 vCPUs, summing to 17 min.", "r²SCAN single point, 6 runs (54 atoms, 6 k-points): 18 to 23 s each on 4 vCPUs (AMD EPYC), summing to 2.1 min.", "r²SCAN DFPT permittivity and Born charges with their ground state (18 atoms, 48 k-points, further k-points of its own for the field's response): 12 s on 16 vCPUs (Intel Xeon).", "phono3py and FourPhonon, phonon Boltzmann transport with three-phonon scattering and randomly sampled four-phonon processes, after a fit of force constants to given forces (18 atoms, 405 three-phonon q-points): 3.9 min on 16 vCPUs (AMD EPYC).", "Together these used 5.8 vCPU-hours."]}}